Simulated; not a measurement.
{"formula": "GeS", "space_group": "Pnma", "property": "thermal expansion", "method": {"name": "the quasi-harmonic approximation to first order (Grüneisen's relation), by finite displacements in r²SCAN+rVV10", "program": "The DFT code for the forces and stresses, with our own scripts for the phonons and their sums", "known_error": "In our test of r²SCAN+rVV10 on four simple layered crystals, none of them a halide, a metal or a magnet, the mean coefficient was up to 15% from the measured one, and an axis's up to a third."}, "notes": ["The modes and the stiffness are kept as at 0 K, so above 300 K a real crystal's coefficient usually rises further than these do.", "The full quasi-harmonic approximation, which lets the crystal soften as it swells, tends to overshoot in insulators. Here the full approximation takes each frequency as a straight line in the strain. In our test on seven cubic crystals, a fifth to a third of its rise over the first-order value came from that simplification.", "The listed modes are at the volume of 0 K, and their Grüneisen parameters are for pressure from all sides. A single mode's is less sure than a group's, above all at a low frequency.", "Left out are defects, melting and other changes of phase, and any anharmonicity beyond the modes' shift with strain.", "A mean coefficient is over the directions, and at one temperature unless a range is named. The bulk moduli are Reuss's bound. Those at 0 and 300 K are the static lattice's at those temperatures' volumes, so they have only the softening that comes from swelling. The modes are grouped by frequency, and their Grüneisen parameters are weighted by heat capacity. Those, the thermal pressures and any compliances are at the volume of 0 K with zero-point motion, and the mean coefficient is the thermal pressure over three times the modulus there.", "Wavevectors q are in the reciprocal axes of the conventional cell.", "The remaining notes are on the crystal's structure and ground state.", "The gap in r²SCAN+rVV10 is typically 20 to 30% too narrow, by our tests."], "values": {"mean_linear_expansion_at_300_K_1e-6_per_K": 11.0, "expansion_by_axis_at_300_K_1e-6_per_K": {"a": 12.8, "b": 11.4, "c": 8.9}, "thermal_pressure_by_axis_at_300_K_MPa_per_K": {"a": 0.85, "b": 1.7, "c": 0.9}, "compliances_at_0_K_per_TPa": {"S11": 22.1, "S22": 15.6, "S33": 36.6, "S12": -2.95, "S13": -1.13, "S23": -13.7}, "mean_linear_expansion_by_temperature_1e-6_per_K": {"100 K": 9.3, "200 K": 10.7, "300 K": 11.0, "400 K": 11.2, "500 K": 11.2, "700 K": 11.3, "1000 K": 11.3, "1300 K": 11.3}, "mean_linear_expansion_from_300_to_1000_K_1e-6_per_K": 11.2, "fully_quasi_harmonic_expansion_at_300_K_1e-6_per_K": 11.9, "mean_gruneisen_parameter_at_300_K": 0.47, "mean_frequency_by_third_of_the_modes_cm-1": {"lowest": 81, "middle": 185, "highest": 280}, "gruneisen_parameter_by_third_of_the_modes": {"lowest": 1.0, "middle": 0.3, "highest": 0.1}, "part_of_mean_expansion_by_third_of_the_modes_1e-6_per_K": {"lowest": 8.1, "middle": 2.2, "highest": 0.8}, "thermal_pressure_at_300_K_MPa_per_K": 0.86, "zero_point_swelling_percent_of_volume": 0.24, "volume_at_300_K_Å3_per_atom": 21.3, "density_at_300_K_g_per_cm3": 4.08, "static_bulk_modulus_GPa": 26, "bulk_modulus_at_0_K_GPa": 26, "bulk_modulus_at_300_K_GPa": 24, "heat_capacity_at_constant_pressure_at_300_K_J_per_K_mol_atoms": 23.2, "specific_heat_at_300_K_J_per_g_K": 0.444, "calculated_wavevectors": [{"at": "Γ", "modes_as_cm-1_and_gruneisen_parameter": [[44, 3.8], [51, 2.7], [64, 3.9], [93, -0.2], [97, -0.1], [113, 0.2], [114, 0.8], [115, -0.5], [134, 0.3], [221, -0.15], [226, 0.08], [232, 0.4], [242, 0.77], [244, 0.25], [251, 0.42], [253, -0.89], [279, -0.12], [286, 0.06], [292, 0.21], [299, -0.11], [338, -0.11]]}, {"at": "q = (1/2, 0, 1/4)", "modes_as_cm-1_and_gruneisen_parameter": [[44, 1.6], [44, 1.6], [58, 1.6], [58, 1.6], [59, 2.8], [59, 2.8], [92, 0.2], [92, 0.2], [114, 0.4], [114, 0.4], [132, 0.4], [132, 0.4], [233, 0.21], [233, 0.21], [242, 0.39], [242, 0.39], [247, 0.39], [247, 0.39], [265, 0.01], [265, 0.01], [303, -0.08], [303, -0.08], [335, -0.02], [335, -0.02]]}, {"at": "q = (0, 0, 1/2)", "modes_as_cm-1_and_gruneisen_parameter": [[60, 1.6], [60, 1.6], [64, 1.7], [64, 1.7], [80, 0.8], [80, 0.8], [83, 0.9], [83, 0.9], [121, 0.4], [121, 0.4], [131, 1.0], [131, 1.0], [241, 0.38], [241, 0.38], [242, -0.06], [242, -0.06], [246, 0.46], [246, 0.46], [259, 0.32], [259, 0.32], [309, -0.1], [309, -0.1], [335, 0.01], [335, 0.01]]}, {"at": "q = (1/2, 1/4, 0)", "modes_as_cm-1_and_gruneisen_parameter": [[56, 1.9], [56, 1.9], [66, 0.9], [66, 0.9], [101, 0.1], [101, 0.1], [114, 0.7], [114, 0.7], [122, 0.2], [122, 0.2], [141, 0.3], [141, 0.3], [237, 0.39], [237, 0.39], [243, 0.16], [243, 0.16], [256, 0.33], [256, 0.33], [277, 0.13], [277, 0.13], [285, -0.05], [285, -0.05], [312, 0.16], [312, 0.16]]}, {"at": "q = (0, 1/4, 1/4)", "modes_as_cm-1_and_gruneisen_parameter": [[53, 0.9], [61, 1.2], [65, 1.4], [66, 1.2], [94, 0.3], [102, 0.5], [118, 0.0], [119, 0.5], [121, 0.5], [129, 0.7], [130, 0.3], [133, 0.4], [228, 0.1], [238, 0.3], [238, -0.14], [244, 0.0], [250, 0.26], [257, 0.31], [268, 0.06], [273, 0.06], [288, 0.0], [288, -0.07], [305, 0.12], [307, 0.09]]}, {"at": "q = (1/2, 1/4, 1/2)", "modes_as_cm-1_and_gruneisen_parameter": [[64, 0.8], [64, 0.8], [69, 1.0], [69, 1.0], [102, 0.3], [102, 0.3], [108, 0.8], [108, 0.8], [124, 0.1], [124, 0.1], [127, 0.2], [127, 0.2], [238, 0.12], [238, 0.12], [239, 0.17], [239, 0.17], [260, 0.18], [260, 0.18], [260, 0.1], [260, 0.1], [292, -0.03], [292, -0.03], [300, -0.01], [300, -0.01]]}, {"at": "q = (0, 1/2, 0)", "modes_as_cm-1_and_gruneisen_parameter": [[77, 0.9], [77, 0.9], [84, 0.5], [84, 0.5], [123, 0.0], [123, 0.0], [126, 0.1], [126, 0.1], [140, 0.7], [140, 0.7], [147, 0.9], [147, 0.9], [242, 0.33], [242, 0.33], [242, 0.26], [242, 0.26], [259, 0.34], [259, 0.34], [262, 0.31], [262, 0.31], [299, 0.17], [299, 0.17], [302, 0.12], [302, 0.12]]}, {"at": "q = (1/2, 1/2, 1/4)", "modes_as_cm-1_and_gruneisen_parameter": [[80, 0.6], [80, 0.6], [80, 0.6], [80, 0.6], [111, 0.5], [111, 0.5], [111, 0.5], [111, 0.5], [145, 0.3], [145, 0.3], [145, 0.3], [145, 0.3], [244, 0.1], [244, 0.1], [244, 0.1], [244, 0.1], [251, 0.24], [251, 0.24], [251, 0.24], [251, 0.24], [293, 0.12], [293, 0.12], [293, 0.12], [293, 0.12]]}, {"at": "q = (0, 1/2, 1/2)", "modes_as_cm-1_and_gruneisen_parameter": [[81, 0.4], [81, 0.4], [83, 0.6], [83, 0.6], [94, 0.8], [94, 0.8], [98, 0.6], [98, 0.6], [142, -0.1], [142, -0.1], [146, 0.2], [146, 0.2], [226, -0.33], [226, -0.33], [232, -0.09], [232, -0.09], [245, -0.32], [245, -0.32], [266, 0.24], [266, 0.24], [276, 0.11], [276, 0.11], [288, 0.13], [288, 0.13]]}]}, "measured": ["Measured: bulk modulus 40.7 GPa (alpha-SnS type).", "Measured: density 4.24 g/cm³ (orthorhombic, single crystal, calculated from X-ray cell).", "Measured: density 4.2 g/cm³ (orthorhombic, B16 type).", "Measured: heat capacity 47.4 J/(mol K) (298 K).", "Measured: heat capacity 11.424 cal/(mol K) (298 K).", "Measured: volume 20.48 Å³/atom (diffraction)."], "structure": {"cell": {"a": 10.573, "b": 3.605, "c": 4.424}, "sites": [["Ge", "4c", 0.1244, 0.25, 0.1302], ["S", "4c", 0.3476, 0.25, 0.9902]], "relaxed_in": "r²SCAN+rVV10", "starting_structure": "a measured one from the Crystallography Open Database"}, "ground_state": {"method": "r²SCAN+rVV10", "program": "dft", "energy_above_hull_meV_per_atom": 20, "magnetic_order": "none"}, "notes_on_the_results": {"notes": ["The phonons are frozen waves at the 9 distinct wavevectors of a superlattice 14.4 Å across, in supercells of up to 32 atoms, with the crystal pulled and pushed by up to 0.8%. The modes that bend and part the layers lie in a small part of the zone, so our own scripts interpolate the force constants to a dense mesh, leaving out the long-range field of any polar mode. A superlattice 8.5 Å across was passed over, since its interpolated modes dip too low.", "As a check, a set that samples the zone more coarsely (the 5 distinct wavevectors of a superlattice 11.4 Å across, in supercells of up to 32 atoms) gives a mean coefficient of 11.3 × 10⁻⁶/K and a mean Grüneisen parameter of 0.48. Along an axis the two sets' coefficients differ by up to 0.4 × 10⁻⁶/K.", "In the coarser set of wavevectors, the Grüneisen parameters of the groups of modes differ by up to 0.04, and their mean frequencies by up to 1%.", "Modes with a negative Grüneisen parameter cancel 2% of what the rest adds to the mean coefficient. In the coarser set that share is 2%.", "In DFT the crystal has no imaginary mode at the wavevectors that were calculated for these numbers, at the volume that it has at rest. It is stable throughout the zone in the learned potentials PET-OMAD, PET-MAD and PET-OMat, on structures that the potentials relaxed and DFT didn't.", "A separate calculation of its harmonic spectrum, by frozen waves, found no imaginary mode at its own wavevectors."]}, "run_times": {"this_property": ["The learned potential PET-OMAD, relaxation, and quasi-harmonic phonons in supercells (8-atom unit cell): 90 s on 4 vCPUs (AMD EPYC).", "The learned potential PET-MAD, relaxation, and quasi-harmonic phonons in supercells (8-atom unit cell): 1.7 min on 4 vCPUs (AMD EPYC).", "The learned potential PET-OMat, relaxation, and quasi-harmonic phonons in supercells (8-atom unit cell): 76 s on 4 vCPUs (AMD EPYC).", "r²SCAN+rVV10 single point, 72 runs (8 atoms, 120 k-points): 7 to 20 s each on 4 vCPUs (AMD EPYC), summing to 18 min.", "r²SCAN+rVV10 single point, 228 runs: from 9 s (16 atoms, 60 k-points) to 87 s (32 atoms, 48 k-points) on 16 vCPUs (AMD EPYC), summing to 1.8 h.", "Together these used 31 vCPU-hours."]}}